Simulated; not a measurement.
{"formula": "Zr2RhIr3Si4", "space_group": "P-4m2", "property": "Mössbauer parameters", "of": {"nucleus": "193Ir"}, "method": {"name": "r²SCAN", "program": "dft", "known_error": "These runs use's own PAW data, which differ from the ground state's."}, "notes": ["Spin–orbit coupling is left out, which can move the gradients at and beside Ir. In our tests it moved some heavy elements' by next to nothing, and Bi's in Bi₂Se₃ by over half."], "caution": "Some of these results are doubtful; see the notes after them.", "values": {"sites": {"Ir1": {"isomer_shift_mm_per_s": 0.15, "quadrupole_splitting_mm_per_s": 0.12, "Vzz_1e21_V_per_m2": 0.75, "asymmetry": 0, "Vzz_axis": "along c"}, "Ir2": {"isomer_shift_mm_per_s": 1.4, "quadrupole_splitting_mm_per_s": 0.96, "Vzz_1e21_V_per_m2": 6.24, "asymmetry": 0.01, "Vzz_axis": "along c (towards a neighbouring Si)"}}, "mean_isomer_shift_mm_per_s": 0.98}, "structure": {"cell": {"a": 4.02, "c": 9.703}, "sites": [["Zr", "2g", 0, 0.5, 0.2535], ["Rh", "1a", 0, 0, 0], ["Ir", "1b", 0.5, 0.5, 0], ["Ir", "2g", 0, 0.5, 0.6295], ["Si", "1c", 0.5, 0.5, 0.5], ["Si", "1d", 0, 0, 0.5], ["Si", "2g", 0, 0.5, 0.8669]], "relaxed_in": "r²SCAN", "starting_structure": "a calculated one from the Alexandria database"}, "ground_state": {"method": "r²SCAN", "program": "dft", "energy_above_hull_meV_per_atom": 26, "magnetic_order": "none"}, "notes_on_the_results": {"notes": ["The parameters are for atoms at rest. Velocities are for the γ ray of 73 keV. The splitting has the sign of eQVzz, for the ground level's tabulated quadrupole moment Q of +751 mb (Stone, IAEA, INDC(NDS)-0833, 2021). A site's number counts its element's sites in the structure's order.", "At Ir1, a coarser mesh of k-points changes the quadrupole splitting by 0.01 mm/s.", "By Löwdin's projections in the DFT code, Ir1's d orbitals hold 8.08 electrons, and dxy + dx²−y² − (dxz + dyz)/2 − dz² is −0.12, with z along the axis of Vzz; Ir2's d orbitals hold 8.17 electrons, and dxy + dx²−y² − (dxz + dyz)/2 − dz² is −0.02, with z along the axis of Vzz. These counts move charge from anions to cations, so they compare only between sites with like neighbours, and to about 0.03 electron. A positive imbalance makes Vzz more positive, but uneven p orbitals, which aren't counted, often outweigh it.", "The isomer shift is against Ir metal, from the density at the nucleus by a straight line that is fitted to the measured shifts of 7 sites. So few sites make the known error itself unsure, and five of them are complex ions, which we calculated in salts of our own choice."]}, "run_times": {"this_property": ["r²SCAN single point with electric field gradients (10 atoms, 2,400 k-points): 50 s on 4 vCPUs (Intel Xeon).", "r²SCAN single point with electric field gradients on a coarser k-mesh as a check (10 atoms, 1,210 k-points): 49 s on 4 vCPUs (Intel Xeon).", "r²SCAN single point (10 atoms, 576 k-points): 38 s on 4 vCPUs (AMD EPYC).", "Together these used 9.1 vCPU-minutes."]}}